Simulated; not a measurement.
{"formula": "Gd2O2S", "space_group": "P-3m1", "property": "band gap", "method": {"name": "HSE06, without phonons or spin–orbit coupling", "program": "dft"}, "notes": ["Whether the gap is direct is judged in the zone of the magnetic cell, which is twice as large as the crystal's primitive cell and folds its bands.", "HSE06 with spin–orbit coupling isn't set up here for magnets.", "The remaining notes are on the crystal's structure and ground state.", "r²SCAN can choose the wrong magnetic order, or give one to a crystal that really has none."], "structure": {"cell": {"a": 3.854, "c": 6.67}, "sites": [["Gd", "2d", "1/3", "2/3", 0.2816], ["O", "2d", "1/3", "2/3", 0.6288], ["S", "1a", 0, 0, 0]], "relaxed_in": "r²SCAN", "starting_structure": "a measured one from the Crystallography Open Database"}, "values": {"band_gap_eV": 4.09, "gap_type": "indirect", "least_direct_gap_eV": 4.31, "band_gap_with_spin_orbit_eV": null}, "measured": ["The measured optical gap is about 4.6 eV, at an unstated temperature, taken here to be of the form with space group P-3m1 (quoted by Sun et al., Nanomaterials, 2020).", "A measured optical gap includes the effect of vibrations, which usually narrow it, by as much as 1 eV in the widest gaps. The exciton's binding lowers it too, and only some calculations include that. It can lie above a calculated one where the gap is indirect or forbidden, or where it is read from a Tauc plot, which depends on the kind of transition that is assumed."], "ground_state": {"method": "r²SCAN", "program": "dft", "energy_above_hull_meV_per_atom": 0, "band_gap_eV": 3.24, "magnetic_order": "antiferromagnetic"}, "notes_on_the_results": {"on_the_method": {"known_error": "In our tests on crystals other than halides to which it gave 4 to 6 eV, HSE06 missed 14 measured band gaps by 0.4 eV on average, nearly always too narrow, and 28 edges of absorption by as much, either way."}}, "run_times": {"this_property": ["HSE06 single point with band energies (10 atoms, 36 k-points, bands at 4 k-points, spin-polarised): 29 s on 16 vCPUs (AMD EPYC)."]}}